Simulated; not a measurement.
{"formula": "TlZnInCl6", "space_group": "P312", "property": "refractive index and optical absorption", "method": {"name": "r²SCAN+rVV10 by independent particles, moved to HSE06's gap, without excitons, local fields, phonons or spin–orbit coupling", "program": "dft", "known_error": "In our tests on 54 crystals with direct gaps over 1.2 eV, it missed the refractive index measured below the gap by 3% on average, while Abbe numbers were about a quarter too high, and absorption near the edge was often only half the measured."}, "notes": ["If p, d or f levels of Tl form a band edge, spin–orbit coupling mixes them, which can brighten a weak or forbidden transition, though not one that parity forbids, and can shrink the spread between polarisations.", "The onsets rest on HSE06's gap, which is too narrow in such halides, and leave out excitons, which lower a real edge and so take back part of that error. In our tests on five, that gap lay from 1.5 eV under the measured edge of absorption to 0.3 above it.", "In our tests on five halides of Tl or Pb, HSE06's gap with the coupling was 0.4 to 1.0 eV narrower than the measured one.", "Coordinates of k are in the reciprocal axes of the conventional cell.", "The remaining notes are on the crystal's structure and ground state.", "Without spin–orbit coupling, the gap in r²SCAN+rVV10 of a halide of Tl or Pb is typically about 10% too narrow.", "With spin–orbit coupling a gap in r²SCAN+rVV10 is usually too narrow, so it needn't be nearer the real one than the gap without."], "caution": "Some of these results are doubtful; see the notes after them.", "values": {"refractive_index_at_long_wavelengths": 1.85, "electronic_permittivity": 3.4, "refractive_index_at_589_nm": 1.89, "refractive_index_at_589_nm_by_polarisation": {"across c": 1.88, "along c": 1.9}, "birefringence_at_long_wavelengths": 0.014, "birefringence_at_589_nm": 0.016, "abbe_number": 29, "onset_of_direct_absorption_at_1_per_μm_eV": 4.38, "onset_above_band_gap_eV": 0.16, "onset_of_direct_absorption_at_10_per_μm_eV": 4.61, "direct_absorption_at_589_nm_per_μm": 0, "efficiency_of_an_ideal_solar_cell_0.5_μm_thick_by_direct_absorption_percent": 0.0}, "structure": {"cell": {"a": 6.445, "c": 6.986}, "sites": [["Tl", "1a", 0, 0, 0], ["Zn", "1d", "1/3", "2/3", 0.5], ["In", "1f", "2/3", "1/3", 0.5], ["Cl", "6l", 0.0078, 0.3734, 0.7046]], "relaxed_in": "r²SCAN+rVV10", "starting_structure": "a calculated one from the Alexandria database"}, "ground_state": {"method": "r²SCAN+rVV10", "program": "dft", "energy_above_hull_meV_per_atom": 27, "magnetic_order": "none"}, "notes_on_the_results": {"notes": ["Every transition is moved up by 0.64 eV, which makes the least direct gap 4.29 eV, as in HSE06. The band gap in HSE06 is 4.21 eV, and without phonons nothing is absorbed between the two.", "The transition across r²SCAN+rVV10's least direct gap, at a point near k = (0.67, −0.33, 0.22), is weak: its Kane energy 2|p|²/m is 0.35 eV, as a mean over polarisations (0.53 across c and 0.00 along c). The first transition at that point whose mean Kane energy is 1 eV or more lies 1.42 eV higher.", "Some polarisation reaches 1 per μm at 4.33 eV, and at 4.49 eV all of them do, a spread of 0.16 eV. By axis, it is first reached at 4.33 eV across c and 4.49 eV along c.", "Up to 11 eV, the mean ε₂, smoothed by 0.1 eV, has peaks of 0.79 at 4.7 eV, 2.3 at 5.7 eV, 4.9 at 7.5 eV and 4.4 at 9.4 eV.", "Spin–orbit coupling, which is left out, narrows the least direct gap by 0.15 eV, and may move the onsets by as much."]}, "run_times": {"this_property": ["HSE06 single point with band energies (9 atoms, 3×3×3 k-mesh, bands at 6 k-points): 33 s on 16 vCPUs (Intel Xeon).", "r²SCAN+rVV10 single point with independent-particle optics (9 atoms, 81 k-points, 86 bands, k·p interpolation between the k-points): 50 s on 4 vCPUs (Intel Xeon).", "r²SCAN+rVV10 single point with independent-particle optics (9 atoms, 81 k-points, 1 k-point for the optics, 23 empty bands): 30 s on 4 vCPUs (Intel Xeon).", "Together these used 14 vCPU-minutes."]}}